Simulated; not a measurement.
{"formula": "CoNi5Zn4", "space_group": "P4/mmm", "property": "magnetocrystalline anisotropy and orbital moments", "method": {"name": "r²SCAN with spin–orbit coupling, in the projected form, by second variation, summed by tetrahedra", "program": "dft", "known_error": "On 20 ferromagnetic metals in our tests, given their measured structures and orders, it had the measured easy direction for 16 and the anisotropy constant within a factor of two for 10, but another order can reverse its sign. r²SCAN has no unique form for spins that can tilt. On 60 random magnets with small cells, in the DFT code but with smearing, older PAW data and coarser k-meshes, the spin–orbit part in its multicollinear form, which we trust less, differed from the projected form's by a median of 21%, and had the other sign for 6. In the projected form, second variation came within 10% of self-consistent runs for 56 of the 58 of those that had both."}, "notes": ["These values belong to the calculated collinear order, which may well not be the real one, and another order would have others.", "The anisotropy is for 0 K, and includes the dipolar energy. We haven't tested the orbital moments against measurements.", "An element's sites are numbered as they come in the structure.", "The remaining notes are on the crystal's structure and ground state.", "r²SCAN puts the magnetic metals Cr, Fe and Co too low in energy beside many of their compounds, so one that has been made can seem unstable, most of all where that element is among its competing phases.", "r²SCAN can give a metal moments that are too large, or that the real one lacks, and can choose the wrong order."], "caution": "Some of these results are doubtful; see the notes after them.", "structure": {"cell": {"a": 2.618, "c": 16.633}, "sites": [["Co", "1a", 0, 0, 0], ["Ni", "1d", 0.5, 0.5, 0.5], ["Ni", "2h", 0.5, 0.5, 0.0958], ["Ni", "2h", 0.5, 0.5, 0.2995], ["Zn", "2g", 0, 0, 0.1991], ["Zn", "2g", 0, 0, 0.3998]], "relaxed_in": "r²SCAN", "starting_structure": "a calculated one from the Alexandria database"}, "values": {"anisotropy_constant_MJ_per_m3": -0.014, "anisotropy_energy_meV_per_magnetic_atom": -0.0033, "easy_plane_at_right_angles_to": "c", "direction_is_clear_of_the_k_point_error": false, "spin_magnetisation_T": 0.29, "orbital_moments_μB": {"spins along c": {"Co": 0.093, "Ni2": 0.039, "Ni3": 0.003}, "spins along a": {"Co": 0.083, "Ni2": 0.036, "Ni3": 0.004}}}, "ground_state": {"method": "r²SCAN", "program": "dft", "energy_above_hull_meV_per_atom": 28, "magnetic_order": "ferromagnetic", "kind_of_order_is_decided_in_this_method": false}, "notes_on_the_results": {"notes": ["Spin–orbit coupling is added to the collinear state by second variation. In r²SCAN the spin moments within atomic spheres are Co 2.11, Ni2 0.57, Ni3 −0.06 μB. The magnetic atoms are taken to be those of Co and Ni2.", "The spins come out lying in the plane at right angles to c. Along c they cost 0.0033 meV per magnetic atom more, so K = −0.0138 MJ/m³, to within about 0.0248 from the k-points and how they are summed. K is too near its error, so which direction is easier isn't settled.", "In meV per magnetic atom, the energy along a less that along c is made of +0.0377 from spin–orbit coupling in second variation with smearing, −0.0118 from removing the smearing and −0.0292 from the dipolar fields between the atoms (without a sample's shape). Half the change in each element's spin–orbit energy is Co +0.1246, Ni −0.0875, Zn +0.0028. That splits what two elements cause together equally between them, and would add up to the first part if second order were exact.", "Orbital moments are means over a site's atoms, projected on orthogonalised (Löwdin) atomic orbitals, in second variation, and positive where parallel to the atom's spin.", "The anisotropy field 2|K|/M would be 0.119 T, but no field, magnetic hardness or energy product is given as a value, since K's sign isn't settled.", "The elements' parts nearly cancel, so second variation may be far off a self-consistent result.", "The dipolar part is summed over the spin density of the run without spin–orbit coupling. It leaves out each atom's field on itself, taking an atom to be all the points that lie nearest to it. With touching spheres as the atoms, it would be −0.0289 meV per magnetic atom, in place of −0.0292.", "In its projected form, r²SCAN sees the spin density only along the direction that is being tested, so a tilt of the spins away from that direction has no exchange field.", "The finest k-mesh has 3,200 points. The directions' energies are summed on it by tetrahedra, which have no smearing but converge more slowly with the k-mesh. The density, the spin and orbital moments and the elements' shares have a Gaussian smearing of 0.1 eV. The PAW data and the cutoff, of 561 eV, are the defaults of the DFT code.", "The remaining notes are on the crystal's structure and ground state.", "The magnetic order is undecided, since the lowest states are too close to rank with confidence."]}, "run_times": {"this_property": ["r²SCAN single point (10 atoms, 400 k-points, spin-polarised): 1.8 min on 4 vCPUs (Intel Xeon).", "NumPy and SciPy, dipolar sum over the spin density: 13 s on 4 vCPUs (Intel Xeon).", "r²SCAN single point with force-theorem magnetic anisotropy, continued from the converged state (10 atoms, 400 k-points, 3,200-point k-mesh for the non-self-consistent bands, spin-polarised): 12 min on 4 vCPUs (Intel Xeon).", "Together these used 57 vCPU-minutes."]}}